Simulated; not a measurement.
{"formula": "Ra2FePuO6", "space_group": "Fm-3m", "property": "electric field gradients and quadrupole couplings", "method": {"name": "r²SCAN+U (U = 2.5 eV on Fe and 1 eV on Pu)", "program": "dft", "known_error": "In our tests on 74 crystals, none a known magnet or with a U, 83 quadrupole couplings lay typically 10% from the measured ones, but small ones can be far off, and in four salts with nearly degenerate d orbitals Fe's Mössbauer splittings were mostly 1.6 to 3 times too large."}, "notes": ["The gradients are for atoms at rest. Vzz is the tensor's principal value of largest size. A coupling is the size of eQVzz/h, for the isotope's tabulated quadrupole moment Q (Stone, IAEA, INDC(NDS)-0833, 2021).", "Spin–orbit coupling is left out, which can move the gradients at and beside Pu. In our tests it moved some heavy elements' by next to nothing, and Bi's in Bi₂Se₃ by over half.", "We haven't compared a gradient at Ra with measurement, so the known error doesn't cover it.", "The gradients are those of the magnetic state, whose order, uneven filling of the orbitals or slight distortion can give a site a gradient or an asymmetry that the structure's symmetry forbids. Where it makes a site's atoms differ, the largest is given. An NQR line leaves out the hyperfine field of that order, which would split it.", "The remaining notes are on the crystal's structure and ground state.", "Nearly all the compounds of Ra from which the hull is built are copies of like elements' compounds, so a missing competing phase is likelier than usual.", "In our tests on oxides, the gap in r²SCAN with a U missed measured ones by 0.5 eV on average, and was about as often too wide as too narrow.", "r²SCAN+U can choose the wrong magnetic order, or give one to a crystal that really has none."], "caution": "The crystal's structure or ground state is in some doubt; see the notes after the results.", "values": {"sites": {"Ra": {"Vzz_1e21_V_per_m2": -0.3, "asymmetry": 0.0}, "Fe": {"Vzz_1e21_V_per_m2": -0.022, "asymmetry": 0.0}, "Pu": {"Vzz_1e21_V_per_m2": null}, "O": {"Vzz_1e21_V_per_m2": 5.56, "asymmetry": 0.06, "Vzz_axis": "along ⟨100⟩ (along its bonds to Fe and Pu)", "isotope": "17O", "quadrupole_coupling_size_MHz": 3.44, "highest_NQR_line_MHz": 1.03}}}, "structure": {"cell": {"a": 8.436}, "sites": [["Ra", "8c", 0.25, 0.25, 0.25], ["Fe", "4a", 0, 0, 0], ["Pu", "4b", 0.5, 0.5, 0.5], ["O", "24e", 0.2444, 0, 0]], "relaxed_in": "r²SCAN+U (U = 2.5 eV on Fe and 1 eV on Pu)", "starting_structure": "a guess, made by putting other elements into another crystal's structure, with its cell estimated from like compounds, by learned potentials and a fit to DFT's volumes"}, "ground_state": {"method": "r²SCAN+U", "program": "dft", "energy_above_hull_meV_per_atom": 0, "magnetic_order": "ferromagnetic"}, "notes_on_the_results": {"notes": ["In 10²¹ V/m², Vzz comes out as −4.46 (asymmetry 0.00) at Pu. That isn't given as a value, since the f shell may be partly filled, and this calculation can't be relied on for which of its orbitals are filled.", "Among the atoms of O, Vzz lies along 3 different directions.", "By Löwdin's projections, O's p orbital along the axis of Vzz holds 1.56 electrons, and the two across it 1.68 each on average. These counts move charge from anions to cations, so they compare only between sites with like neighbours, and to about 0.03 electron. In our tests an imbalance of under 0.2 electron followed the gradient poorly.", "The remaining notes are on the crystal's structure and ground state.", "The ground state's moments on plutonium are the spins alone, without the orbital moments that spin–orbit coupling brings. The real moments on plutonium, and their order, may be quite different, or they may vanish.", "The electrons with a U may settle in several states, and this is the lowest that a search found in this cell."]}, "run_times": {"this_property": ["r²SCAN+U single point with electric field gradients (10 atoms, 8×8×8 k-mesh, spin-polarised): 62 s on 16 vCPUs (Intel Xeon).", "r²SCAN+U single point (10 atoms, 8×8×8 k-mesh, spin-polarised): 19 s on 16 vCPUs (AMD EPYC).", "Together these used 22 vCPU-minutes."]}}